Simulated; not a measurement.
{"material": "amorphous SiO₂/largely crystalline HfO₂ with an oxide layer of W", "family": "dipole layers between amorphous silica and largely crystalline hafnia", "design": {"dopant": "W", "codopant": null, "share": 50}, "added_cations_1e14_per_cm2": {"W": 7.26}, "method": "Learned potentials made this structure. NEP89 quenched the two films, and PET-MAD relaxed them, and then, with every mass set to 25 u, melted the middle of the stack at 5000 K, held it at 3200 K for 4.5 ps, cooled it to 1400 K in 9 ps and then to 100 K, and relaxed it. r²SCAN at 500 eV (PAW, Γ point, dipole correction) then relaxed it for up to 12 steps, towards 0.12 eV/Å. Atoms tagged 0 stayed where the potentials put them, and those tagged 2 moved as one body. The undoped stacks' and crystalline oxides' values were calculated beforehand in the DFT code, with the same PAW files. A threshold shift is the vacuum step of a blank, which is the same stack with a layer of HfO₂, less this stack's.", "check_against_measurements": "This method missed its check: for six elements, differences between mean shifts were 0.32 V off, where 0.25 was allowed and predicting no change gives 0.44. That supports a large change's direction, and not its size. The other quantities are unchecked. No measured shift was compared for W.", "limits": "There is no silicon channel, gate metal or fixed charge, and the layer was put at the interface by hand. The potentials have no explicit long-range electrostatics. PET-MAD's energies favour large dipoles more than r²SCAN's do, so it probably exaggerates differences between layers. The slab's free faces can set its gap. The melt's height is fixed by an assumed volume for each oxide, which the added thickness mostly repeats.", "note": "This is one small glass. Its step scatters from glass to glass by 0.6 to 1.2 V, depending on the layer, so only the mean of many is a prediction. A state's shares are as the DFT code divides it among the atoms, and another division would give other shares.", "zero_of_the_shifts": "The blank only adds HfO₂ to HfO₂, which should shift nothing, yet its vacuum step lies 0.26 ± 0.05 V from that of the stack with no layer, for an unknown cause. So the zero of these shifts is unsure by about that much, and those from the blank were mostly more negative than the measured ones. This layer's mean shift is negative from the blank and positive from the stack with no layer, so the calculation doesn't show which way it moves a threshold.", "threshold_shift_of_all_cells_V": {"mean": -0.239, "standard_error": 0.08, "cells": 127, "mean_from_the_stack_with_no_layer": 0.022}, "r2SCAN": {"vacuum_step_hafnia_less_silica_eV": -0.727, "slab_gap_eV": 2.553, "highest_filled_state_shares": {"O": 0.95, "Si": 0.0, "Hf": 0.05, "W": 0.0}, "lowest_empty_state_shares": {"O": 0.4, "Si": 0.0, "Hf": 0.04, "W": 0.56}, "threshold_shift_V": -0.28, "largest_force_left_eV_per_angstrom": 0.085, "dopants": {"W": {"effective_coordination_number": 4.71, "oxygen_bond_angstrom": 1.848, "share_of_its_oxygens_on_Si": 0.23, "share_of_its_oxygens_on_Hf": 0.51}}, "Si_O_Si_bridges": 44, "oxygens_on_one_Si": 8, "O_O_bonds": 0}, "structure_from_the_learned_potentials": {"cell_angstrom": [10.5, 10.5, 31.0], "elements": "O Si O Si O O O O O O Si O Si O O O O Si O Si O O O Si O O Si O O O O Si Si Si O O Si O Si O O O O O O O Si Si Si O Si O Si Si O Si O O O O Si O Si Si O O O O O O Si O O Hf O O Hf Hf Hf Hf O Hf O O Hf O Hf Hf Hf Hf O Hf O O O Hf O O Hf Hf O O O O O O O O O O O Hf Hf O O O O O Hf O Hf Hf O Hf Hf O O O Hf O O O O O O O Hf O O O O O O O O O O O O O W W W O O O O W W O O W O O O O O O O O W O W O O O", "tags": "01110011101001001010010001100110000011100011000111010000011110111111101121121222211212222111122112211222212212121121222121121112222112111112121111111111111111111111111111111111", "positions_angstrom": [[3.092, 1.121, 7.734], [1.124, 9.068, 10.639], [4.788, 6.536, 10.283], [4.691, 7.698, 13.475], [2.183, 6.984, 5.943], [3.866, 6.94, 7.984], [2.016, 2.096, 9.873], [0.53, 9.712, 12.012], [3.154, 0.589, 11.843], [9.058, 6.115, 8.652], [4.134, 0.139, 13.065], [5.565, 9.463, 7.576], [1.804, 0.98, 8.7], [10.357, 5.695, 10.708], [3.583, 2.873, 5.92], [0.832, 9.074, 6.581], [9.254, 0.957, 9.862], [8.568, 6.41, 7.142], [1.703, 10.088, 9.54], [7.041, 9.083, 8.137], [3.903, 4.361, 8.217], [1.298, 4.481, 14.51], [1.005, 6.893, 8.254], [4.42, 4.039, 6.703], [9.868, 6.897, 6.252], [6.06, 6.814, 13.475], [7.945, 0.083, 10.446], [9.535, 0.22, 5.573], [8.294, 2.97, 8.203], [10.026, 1.52, 12.729], [3.654, 6.716, 12.67], [8.001, 0.454, 6.106], [0.483, 0.132, 6.308], [3.167, 1.306, 6.129], [6.786, 10.088, 5.368], [8.024, 4.979, 6.519], [4.822, 3.04, 12.911], [7.963, 5.702, 12.048], [9.225, 4.833, 11.486], [7.524, 7.674, 7.384], [7.779, 2.079, 5.927], [0.487, 0.898, 7.755], [7.278, 9.257, 9.734], [2.549, 5.309, 16.485], [7.997, 10.326, 7.635], [5.934, 3.531, 6.91], [3.774, 6.914, 6.339], [8.331, 2.327, 9.691], [2.661, 2.098, 11.37], [10.35, 8.208, 10.057], [7.532, 3.424, 6.851], [6.023, 4.099, 12.762], [3.947, 5.738, 9.09], [5.308, 9.598, 5.979], [4.627, 8.132, 5.627], [0.841, 7.464, 6.731], [4.285, 0.281, 5.561], [7.007, 1.457, 10.24], [4.813, 9.181, 12.749], [2.378, 8.095, 10.967], [9.761, 10.436, 12.722], [4.343, 5.45, 5.875], [10.364, 6.708, 9.432], [6.855, 5.432, 13.198], [8.706, 3.566, 10.64], [4.011, 3.039, 11.509], [5.093, 1.47, 13.303], [2.647, 5.629, 10.141], [8.37, 10.105, 11.932], [1.712, 0.873, 5.496], [3.315, 6.789, 11.102], [9.875, 4.269, 12.846], [3.746, 3.075, 23.625], [8.998, 6.842, 21.491], [8.91, 0.777, 19.692], [8.946, 8.322, 25.58], [8.364, 7.749, 18.054], [10.243, 3.07, 25.208], [2.332, 8.323, 24.107], [4.995, 3.071, 25.209], [6.466, 10.071, 23.818], [5.832, 10.012, 18.727], [8.14, 3.29, 19.558], [8.995, 6.57, 23.622], [7.988, 9.966, 21.204], [8.946, 1.324, 25.58], [10.243, 6.57, 25.208], [10.244, 10.07, 25.209], [7.58, 1.321, 24.104], [2.146, 1.315, 18.562], [8.235, 6.327, 19.695], [3.823, 3.162, 21.43], [4.168, 8.899, 19.639], [8.995, 10.07, 23.622], [3.697, 8.324, 25.583], [5.118, 2.671, 18.124], [10.407, 6.075, 16.051], [3.696, 4.828, 25.584], [2.33, 4.824, 24.108], [6.59, 5.022, 19.996], [5.417, 3.184, 20.157], [0.887, 4.821, 25.63], [3.696, 1.324, 25.582], [8.946, 4.823, 25.58], [1.218, 6.573, 23.819], [6.943, 9.843, 14.671], [8.996, 3.071, 23.621], [6.14, 8.32, 25.628], [4.92, 8.096, 21.889], [6.468, 3.07, 23.819], [8.766, 0.81, 16.822], [4.994, 10.07, 25.209], [1.123, 8.401, 20.246], [7.598, 8.195, 22.055], [6.139, 1.321, 25.63], [0.086, 3.432, 21.05], [1.217, 3.071, 23.82], [1.218, 10.073, 23.82], [7.581, 4.821, 24.104], [6.642, 1.371, 18.19], [2.33, 1.322, 24.108], [1.342, 4.761, 20.354], [2.672, 6.686, 19.866], [7.58, 8.322, 24.105], [4.006, 9.982, 21.475], [2.534, 4.62, 21.96], [7.877, 1.353, 22.015], [3.746, 10.072, 23.624], [4.994, 6.57, 25.208], [6.466, 6.571, 23.817], [3.746, 6.574, 23.624], [7.847, 4.845, 21.832], [7.16, 9.257, 17.216], [0.888, 8.321, 25.632], [5.88, 3.287, 16.151], [3.178, 1.31, 21.842], [8.783, 3.045, 21.498], [5.923, 10.446, 20.815], [4.945, 5.434, 21.184], [0.888, 1.32, 25.632], [0.373, 6.428, 21.018], [6.139, 4.82, 25.63], [4.134, 0.99, 18.861], [0.086, 7.64, 18.383], [5.714, 6.856, 19.308], [8.47, 3.561, 17.092], [2.602, 3.114, 19.774], [9.796, 8.758, 20.96], [4.637, 9.561, 17.013], [0.821, 5.07, 18.417], [8.852, 1.921, 18.328], [4.386, 7.116, 20.5], [1.089, 6.397, 17.205], [2.364, 8.67, 21.803], [6.072, 4.529, 18.129], [3.249, 2.8, 17.074], [1.704, 2.194, 15.078], [2.656, 3.692, 15.467], [7.169, 4.541, 16.435], [0.118, 2.155, 18.257], [7.522, 9.008, 19.485], [3.216, 9.335, 16.035], [1.549, 10.27, 19.606], [2.15, 7.952, 16.668], [2.206, 0.107, 16.883], [4.087, 7.96, 14.94], [9.601, 10.054, 14.297], [1.695, 2.722, 12.457], [7.486, 4.987, 14.661], [7.457, 6.263, 17.039], [0.241, 2.938, 13.768], [3.972, 3.685, 14.216], [8.314, 9.832, 15.695], [9.641, 2.636, 15.043], [9.101, 8.272, 16.161], [3.3, 10.384, 14.469]]}, "structure_after_r2SCAN": {"cell_angstrom": [10.5, 10.5, 31.0], "elements": "O Si O Si O O O O O O Si O Si O O O O Si O Si O O O Si O O Si O O O O Si Si Si O O Si O Si O O O O O O O Si Si Si O Si O Si Si O Si O O O O Si O Si Si O O O O O O Si O O Hf O O Hf Hf Hf Hf O Hf O O Hf O Hf Hf Hf Hf O Hf O O O Hf O O Hf Hf O O O O O O O O O O O Hf Hf O O O O O Hf O Hf Hf O Hf Hf O O O Hf O O O O O O O Hf O O O O O O O O O O O O O W W W O O O O W W O O W O O O O O O O O W O W O O O", "tags": "01110011101001001010010001100110000011100011000111010000011110111111101121121222211212222111122112211222212212121121222121121112222112111112121111111111111111111111111111111111", "positions_angstrom": [[3.092, 1.121, 7.734], [1.183, 9.047, 10.595], [4.828, 6.529, 10.256], [4.873, 7.621, 13.406], [2.183, 6.984, 5.943], [3.866, 6.94, 7.984], [2.063, 2.047, 9.901], [0.633, 9.752, 11.946], [3.38, 0.466, 11.729], [9.058, 6.115, 8.652], [4.368, 0.044, 12.957], [5.565, 9.463, 7.576], [1.804, 0.98, 8.7], [10.479, 5.652, 10.644], [3.583, 2.873, 5.92], [0.832, 9.074, 6.581], [9.292, 0.913, 9.801], [8.568, 6.41, 7.142], [1.745, 10.043, 9.467], [7.041, 9.083, 8.137], [3.903, 4.361, 8.217], [1.561, 4.411, 14.442], [1.005, 6.893, 8.254], [4.42, 4.039, 6.703], [9.868, 6.897, 6.252], [6.194, 6.685, 13.363], [7.988, 0.075, 10.436], [9.535, 0.22, 5.573], [8.294, 2.97, 8.203], [10.112, 1.551, 12.648], [3.733, 6.71, 12.661], [8.001, 0.454, 6.106], [0.483, 0.132, 6.308], [3.167, 1.306, 6.129], [6.786, 10.088, 5.368], [8.024, 4.979, 6.519], [5.028, 2.931, 12.805], [8.154, 5.623, 12.011], [9.418, 4.759, 11.47], [7.524, 7.674, 7.384], [7.779, 2.079, 5.927], [0.487, 0.898, 7.755], [7.282, 9.265, 9.733], [2.89, 5.255, 16.371], [7.997, 10.326, 7.635], [5.934, 3.531, 6.91], [3.774, 6.914, 6.339], [8.399, 2.304, 9.68], [2.836, 1.977, 11.335], [10.377, 8.191, 10.07], [7.532, 3.424, 6.851], [6.225, 3.99, 12.637], [3.947, 5.738, 9.09], [5.308, 9.598, 5.979], [4.627, 8.132, 5.627], [0.841, 7.464, 6.731], [4.285, 0.281, 5.561], [7.073, 1.469, 10.271], [5.031, 9.081, 12.649], [2.436, 8.082, 10.943], [9.864, 10.467, 12.658], [4.343, 5.45, 5.875], [10.374, 6.701, 9.423], [7.024, 5.324, 13.122], [8.897, 3.493, 10.627], [4.162, 2.952, 11.432], [5.348, 1.361, 13.148], [2.685, 5.611, 10.167], [8.461, 10.102, 11.905], [1.712, 0.873, 5.496], [3.373, 6.782, 11.102], [10.161, 4.25, 12.798], [4.134, 2.987, 23.532], [9.357, 6.748, 21.406], [9.272, 0.729, 19.626], [9.334, 8.234, 25.487], [8.684, 7.652, 17.967], [10.631, 2.983, 25.115], [2.72, 8.235, 24.014], [5.383, 2.983, 25.116], [6.854, 9.983, 23.724], [6.168, 9.929, 18.659], [8.457, 3.232, 19.479], [9.383, 6.482, 23.529], [8.358, 9.878, 21.13], [9.334, 1.236, 25.486], [10.631, 6.482, 25.114], [10.632, 9.982, 25.116], [7.968, 1.233, 24.011], [2.448, 1.236, 18.485], [8.584, 6.246, 19.61], [4.169, 3.07, 21.345], [4.524, 8.82, 19.549], [9.383, 9.982, 23.529], [4.085, 8.236, 25.49], [5.417, 2.575, 18.062], [10.775, 6.069, 15.967], [4.085, 4.74, 25.491], [2.718, 4.736, 24.015], [6.942, 4.945, 19.902], [5.758, 3.111, 20.076], [1.275, 4.733, 25.537], [4.085, 1.236, 25.489], [9.334, 4.735, 25.488], [1.606, 6.485, 23.726], [7.158, 9.75, 14.633], [9.385, 2.983, 23.528], [6.528, 8.232, 25.535], [5.275, 8.042, 21.809], [6.856, 2.983, 23.726], [9.047, 0.718, 16.77], [5.382, 9.982, 25.116], [1.476, 8.314, 20.168], [7.96, 8.105, 21.957], [6.527, 1.233, 25.538], [0.434, 3.348, 20.943], [1.605, 2.983, 23.728], [1.606, 9.985, 23.727], [7.969, 4.733, 24.011], [6.958, 1.294, 18.137], [2.718, 1.234, 24.015], [1.697, 4.672, 20.266], [3.028, 6.619, 19.758], [7.968, 8.234, 24.012], [4.358, 9.918, 21.378], [2.9, 4.538, 21.863], [8.246, 1.267, 21.93], [4.134, 9.984, 23.531], [5.382, 6.482, 25.115], [6.855, 6.483, 23.724], [4.134, 6.486, 23.531], [8.208, 4.761, 21.743], [7.412, 9.109, 17.135], [1.276, 8.234, 25.539], [6.158, 3.163, 16.106], [3.493, 1.23, 21.769], [9.137, 2.962, 21.41], [6.278, 10.365, 20.741], [5.308, 5.365, 21.11], [1.276, 1.232, 25.539], [0.728, 6.332, 20.934], [6.527, 4.732, 25.537], [4.438, 0.907, 18.816], [0.404, 7.561, 18.318], [6.07, 6.786, 19.248], [8.754, 3.487, 17.012], [2.965, 3.046, 19.681], [10.166, 8.668, 20.905], [4.947, 9.607, 16.905], [1.177, 4.995, 18.324], [9.164, 1.854, 18.254], [4.735, 7.033, 20.444], [1.441, 6.354, 17.146], [2.732, 8.57, 21.712], [6.35, 4.465, 18.042], [3.536, 2.714, 16.998], [1.858, 2.159, 15.103], [2.906, 3.62, 15.413], [7.429, 4.446, 16.372], [0.425, 2.118, 18.154], [7.921, 8.969, 19.387], [3.519, 9.308, 15.97], [1.891, 10.185, 19.534], [2.529, 7.905, 16.709], [2.477, 0.06, 16.809], [4.354, 7.91, 14.894], [9.782, 10.044, 14.227], [1.918, 2.506, 12.51], [7.658, 4.892, 14.577], [7.789, 6.162, 16.952], [0.448, 2.873, 13.746], [4.208, 3.536, 14.135], [8.543, 9.758, 15.638], [9.8, 2.584, 14.978], [9.413, 8.236, 16.103], [3.562, 10.336, 14.381]]}, "run_times": ["melt and quench of 2 cells with the learned potential PET-MAD, 64 runs (176 atoms): 2,266 to 5,828 s each on 4 vCPUs (AMD EPYC, Intel Xeon).", "r²SCAN relaxation, 126 runs (176 atoms): 113 to 816 s each on 16 vCPUs (AMD EPYC, Intel Xeon).", "HSE06 single point, 4 runs (176 atoms): 574 to 992 s each on 16 vCPUs (AMD EPYC, Intel Xeon).", "r²SCAN relaxation (176 atoms): 554 s on 16 vCPUs (AMD EPYC)."]}